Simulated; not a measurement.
{"formula": "Rb3LaEr2Te6", "space_group": "C2/m", "property": "band gap", "method": {"name": "HSE06, without phonons or spin–orbit coupling", "program": "our DFT code", "known_error": "In our tests on six semiconductors with 4f electrons in the core, HSE06's gap was narrower than the measured one, mostly an edge of absorption, by 0.35 eV on average and by up to 0.6."}, "notes": ["Spin–orbit coupling, which is left out, may narrow this gap.", "In our tests on 257 tellurides, it took 0.2 eV off the gap in the median, and up to 0.6.", "HSE06's band edges were sought on its k-mesh, at points where the ground state's bands lie at or near their edges, and where its own levels pointed to a narrower gap. So a place that symmetry doesn't fix is usually taken from those bands, and is only rough.", "Real 4f levels can lie within the gap, and absorb light below it.", "The gap with spin–orbit coupling isn't calculated, since our PAW files with 4f electrons in the core are only scalar-relativistic.", "Coordinates of k are in the reciprocal axes of the conventional cell.", "The remaining notes are on the crystal's structure and ground state.", "Er is calculated as trivalent, with its 4f electrons held in the core, so their moment and levels are left out. Its PAW file is pslibrary's, regenerated with an added f projector that was set by agreement with VASP."], "values": {"band_gap_eV": 2.07, "gap_type": "indirect", "valence_top_at": "Γ", "conduction_bottom_at": "zone-boundary point k = (0, 1, 0)", "least_direct_gap_eV": 2.63, "least_direct_gap_at": "near k = (0, 0.89, 0)", "band_gap_with_spin_orbit_eV": null}, "structure": {"cell": {"a": 7.853, "b": 13.603, "c": 8.827, "beta": 107.29}, "sites": [["Rb", "2a", 0, 0, 0], ["Rb", "4g", 0, 0.3377, 0], ["La", "2d", 0, 0.5, 0.5], ["Er", "4h", 0, 0.1672, 0.5], ["Te", "4i", 0.2201, 0, 0.7017], ["Te", "8j", 0.2416, 0.3265, 0.7036]], "relaxed_in": "r²SCAN+rVV10", "starting_structure": "a calculated one from the Alexandria database"}, "ground_state": {"method": "r²SCAN+rVV10", "program": "our DFT code", "energy_above_hull_meV_per_atom": 6, "band_gap_eV": 1.73, "magnetic_order_without_4f_moments": "none"}, "run_times": {"this_property": ["Our DFT code, HSE06 single point with band energies (12 atoms, 3×3×3 k-mesh, bands at 9 k-points): 6.9 min on 16 vCPUs (Intel Xeon)."]}}